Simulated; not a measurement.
{"formula": "Ba3Mg2Sb4", "space_group": "C2/m", "property": "surface energy and work function", "of": {"face": "(0 0 1)", "termination": "Ba, with Sb at 0.85 Å beneath it as cut"}, "method": {"name": "r²SCAN+rVV10 on a slab", "program": "dft", "known_error": "In our r²SCAN tests, work functions were 0.2 eV too low on average and up to 0.7 (37 faces of 16 crystals), and five elements' mean surface energies within 21% of measurement; compounds' are untested."}, "notes": ["The surface stress is rough: in our test on one face of a metal, it went from 0.8 to 1.9 N/m with the mesh and the thickness.", "The cut breaks 13.7 Ba–Sb (3.60 to 3.64 Å) and 2.3 Sb–Sb (2.84 Å) bonds per nm², for the two new faces together.", "The slab is bare and stoichiometric. A learned potential (PET-OMat) chose its cut and starting positions, from which r²SCAN+rVV10 relaxed it. A reconstruction may have been missed, and no other thickness was tried.", "The values leave out spin–orbit coupling."], "caution": "The crystal's structure or ground state is in some doubt; see the notes after the results.", "structure": {"cell": {"a": 18.062, "b": 4.847, "c": 7.8, "beta": 112.28}, "sites": [["Ba", "2a", 0, 0, 0], ["Ba", "4i", 0.1403, 0, 0.5727], ["Mg", "4i", 0.3234, 0, 0.024], ["Sb", "4i", 0.2076, 0, 0.1935], ["Sb", "4i", 0.4892, 0, 0.3102]], "relaxed_in": "r²SCAN+rVV10", "starting_structure": "a calculated one from the Open Quantum Materials Database", "slab": {"atoms": 18, "thickness_A": 14.4, "surface_cell": {"a": 4.85, "b": 9.35, "gamma": 75.0}}}, "values": {"surface_energy_J_per_m2": 0.72, "work_function_eV": 3.4, "tensile_surface_stress_averaged_over_directions_N_per_m": -0.2, "outer_atoms_move_out_from_slab_middle_A": {"Ba": -0.3}}, "ground_state": {"method": "r²SCAN+rVV10", "program": "dft", "energy_above_hull_meV_per_atom": 0, "magnetic_order": "none"}, "notes_on_the_results": {"notes": ["The remaining notes are on the crystal's structure and ground state.", "The ground state's bands, in r²SCAN+rVV10, touch or overlap only slightly, and that functional can close a real gap."]}, "run_times": {"this_property": ["The learned potential PET-OMat, first guess at the structure, which DFT may not use (9 atoms): 8 s on 4 vCPUs (AMD EPYC).", "The learned potential PET-OMat, screening and relaxations of candidate slabs, 4 runs (at most 112 atoms): from 30 s (1 face) to 4.7 min (16 faces) on 16 vCPUs, summing to 7.4 min.", "r²SCAN+rVV10 relaxation in a fixed cell, 3 runs (cell with vacuum): from 35 s (18 atoms, 32 k-points, 4 steps) to 77 s (36 atoms, 16 k-points, 5 steps) on 16 vCPUs (AMD EPYC), summing to 3.0 min.", "r²SCAN+rVV10 single point, 6 runs: from 30 s (9 atoms, 648 k-points) to 72 s (36 atoms, 30 k-points, cell with vacuum) on 16 vCPUs (AMD EPYC), summing to 4.8 min.", "Together these used 4.0 vCPU-hours.", "These runs were for 3 cuts of its faces together."]}}